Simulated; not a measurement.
{"fragment": "BC", "formula": "BC", "face": "NiSi₂(111)", "about": "Part of a survey of atoms and small clusters of C, B, Si and P, some with N or O, which a precursor or co-reactant might leave in the thermal atomic layer deposition of NiSi2 on itself. The slab was cut from the crystal at rev-vdW-DF2's lattice (a = 5.437 Å), and is 10.9 Å thick, with its lowest 50% of atoms held and Si outermost. In rev-vdW-DF2 it had the lowest surface energy of 18 endings of 9 low-index faces that aren't polar, each in its smallest cell, at chemical potentials midway between those of the film's equilibria with its two neighbouring solids. In rev-vdW-DF2's tests of this slab with Cl, CO and an adatom, a finer k-mesh than the energies' moved an energy of adsorption by up to 0.02 eV (2.5%), a wider cell (where the site was the same) by 0.009 eV (1.1%), and more held layers by 0.01 eV (1.2%), where the percentages are of those energies' mean size.", "method": "Plane-wave PAW DFT. rev-vdW-DF2 made the structures and vibrations, from starts that learned potentials proposed, and r²SCAN+rVV10, optB88-vdW and RPBE are single points on those structures. optB88-vdW is close kin to rev-vdW-DF2, so their agreement shows little, and RPBE has no dispersion, so it binds large fragments too weakly. A star marks what is adsorbed. Each fragment is alone in its cell on a clean face, where a film that grows is crowded and rough. Energies are electronic, with no zero-point energy unless they say so. The slab is Ni36Si72, with its lowest 54 atoms held, in a cell of 1.15 nm² by 25 Å, with a dipole correction. Its k-mesh is 2×2 shifted for structures and 3×3 shifted for energies, which are extrapolated from a Gaussian smearing of 0.2 eV. Each energy had a search for lower electronic states. rev-vdW-DF2's also tested for a magnet, and the other methods have spin only where it found one. Free molecules and solids were relaxed in rev-vdW-DF2 too, in cells and meshes of their own, and each method has one cutoff for them and the slab. Atoms count as bonded within 1.22 times the sum of their covalent radii plus 0.1 Å, and hollows of different stacking aren't told apart. Wavenumbers are with the slab held still, so by the reduced mass the stretch of a bond to one of its atoms is too low, by up to about half where that atom is much the lighter.", "search": "The learned potential PET-MAD relaxed 40 starts, which were made by docking it at random sites. It then tried 16 changes to the lowest. Another learned potential relaxed 48 more starts. DFT relaxed 3 of the proposed structures.", "known_errors": ["Against 9 binding energies of H, O and small molecules on Ru, Rh and Ir, derived from measurements, the mean absolute error was 0.33 eV (29% of the mean size) in rev-vdW-DF2, 0.49 (43%) in r²SCAN+rVV10, 0.33 (29%) in optB88-vdW and 0.29 (25%) in RPBE. In rev-vdW-DF2, all of them were too strong. RPBE's error is mostly that of NH₃ and two alkanes, which it binds too weakly or not at all. In rev-vdW-DF2, 7 differences between them of over 0.2 eV (0.61 on average) were 25% off, and 100% had the right sign. So rev-vdW-DF2 missed our pass mark (0.2 eV and 25%, with differences under 50% off and 85% right in sign). Trends between faces are barely tested. No measured case had a halogen, a precursor or a large ligand, or was on Mo or a compound.", "No measured case had B, Si, P, a bare cluster or a C–C scission, and the error in an energy of formation grows with each atom.", "A random 75 early fragments were searched again, about three times as hard and from another seed. In rev-vdW-DF2 that found a state over 0.1 eV lower (3% of a mean formation energy) in 6 of them, by at most 0.8 eV. The larger ones among them had had about 50 to 65 starts on PET-MAD, where later ones have 112."], "formation_energy_eV": {"reaction": "BH3(g) + CH4(g) → BC* + 3.5 H2(g)", "rev-vdW-DF2": 2.11, "r²SCAN+rVV10": 2.39, "optB88-vdW": 2.13, "RPBE": 2.55, "range": "0.44 eV, 19% of their mean size (0.28 eV without RPBE)", "signs": "agree"}, "in_rev-vdW-DF2": {"bonded": "B to 1 Ni and 1 Si; C to 1 Ni and 2 Si", "bonds_to_the_slab_Å": {"B1–Si(s)": [1.94], "B1–Ni(s)": [2.18], "C2–Si(s)": [1.98, 1.98], "C2–Ni(s)": [2.14]}, "own_bonds_Å": {"B1–C2": 1.44}, "bader_charge_e": -1.8, "bader_charges_e": {"B1": 0.33, "C2": -2.13}, "work_function_eV": {"clean": 4.74, "with_it": 4.8}, "d_band_centre_of_the_bonded_atoms_when_clean_eV": -2.67, "largest_move_of_a_slab_atom_Å": 0.31, "wavenumbers_cm-1": "264 337 399 443 512 1322", "poses_and_their_eV_above_it_on_the_structures_mesh": [["B to 1 Ni and 1 Si; C to 1 Ni and 2 Si", 0.0], ["B to 1 Ni and 2 Si; C to 1 Ni and 1 Si", 0.16], ["B to 1 Ni and 1 Si; C to 1 Ni and 1 Si", 0.23]], "structure_Å": "B1 0.00 0.00 1.13; C2 1.25 0.71 1.07; Ni(s) 0.60 0.34 -0.94; Si(s) -1.36 -0.79 0.00; Si(s) 2.54 -0.50 0.19; Si(s) 0.84 2.44 0.20"}, "run_times": ["a search for a fragment's poses with the learned potential PET-MAD (110 atoms): 131 s on 16 vCPUs (AMD EPYC).", "relaxations with a learned potential, and not DFT (110 atoms): 6 s on one shared H100.", "rev-vdW-DF2 relaxation of a slab, 4 runs (108 to 110 atoms): 33 to 145 s each on 16 vCPUs (AMD EPYC, Intel Xeon).", "rev-vdW-DF2 single point on a slab, with a search for lower electronic states, 3 runs (108 to 110 atoms): 17 to 847 s each on 16 vCPUs (AMD EPYC, Intel Xeon).", "r²SCAN+rVV10 single point on a slab, with a search for lower electronic states, 2 runs (108 to 110 atoms): 141 to 159 s each on 16 vCPUs (AMD EPYC).", "optB88-vdW single point on a slab, with a search for lower electronic states, 2 runs (108 to 110 atoms): 29 to 98 s each on 16 vCPUs (AMD EPYC).", "RPBE single point on a slab, with a search for lower electronic states, 2 runs (108 to 110 atoms): 36 to 135 s each on 16 vCPUs (AMD EPYC, Intel Xeon).", "rev-vdW-DF2 force constants of an adsorbate by finite differences in the DFT code (110 atoms): 227 s on 16 vCPUs (AMD EPYC)."]}